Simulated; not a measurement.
{"formula": "Na2MgI2Br2", "space_group": "Cmmm", "property": "spin–orbit splittings at the band edges", "method": {"name": "r²SCAN with spin–orbit coupling", "program": "dft", "known_error": "In our tests on 11 semiconductors with no atom heavier than tellurium, r²SCAN's split-off energies were typically 5% under the measured ones (in Carrier and Wei, arXiv:cond-mat/0403409), while its gaps are usually too narrow, and its spin splittings have had only one test against measurement (Sakano et al., arXiv:1205.3005)."}, "notes": ["The bands, and so the gap, were made self-consistent with spin–orbit coupling, with no atom moved.", "The crystal has an inversion, which with time reversal keeps every level twofold, so no band's spins are split.", "Coordinates of k are in the reciprocal axes of the conventional cell.", "The remaining notes are on the crystal's structure and ground state.", "The gap of a halide in r²SCAN+rVV10 is typically 25 to 35% too narrow, by our tests.", "With spin–orbit coupling a gap in r²SCAN+rVV10 is usually too narrow, so it needn't be nearer the real one than the gap without."], "structure": {"cell": {"a": 8.278, "b": 12.478, "c": 4.144}, "sites": [["Na", "4e", 0.25, 0.25, 0], ["Mg", "2c", 0.5, 0, 0.5], ["I", "4g", 0.2501, 0, 0], ["Br", "4j", 0, 0.2821, 0.5]], "relaxed_in": "r²SCAN+rVV10", "starting_structure": "a calculated one, made by putting other elements into a structure from the Materials Project or the Crystallography Open Database and relaxing it with the learned potential PET-OMat"}, "values": {"r²SCAN_gap_without_the_coupling_eV": 4.38, "r²SCAN_gap_with_the_coupling_eV": 4.17, "valence_top_at": "Γ", "conduction_bottom_at": "zone-boundary point k = (0, 1, 0.5)", "valence_spin_splitting_meV": 0, "valence_spin_splitting_coefficient_α_eV_Å": 0, "conduction_spin_splitting_meV": 0, "conduction_spin_splitting_coefficient_α_eV_Å": 0}, "ground_state": {"method": "r²SCAN+rVV10", "program": "dft", "energy_above_hull_meV_per_atom": 24, "magnetic_order": "none"}, "notes_on_the_results": {"notes": ["Without the coupling, neither edge is a threefold level that lies clear of the other bands, so no split-off energy is given."]}, "run_times": {"this_property": ["r²SCAN single point, 2 runs (7 atoms): 7 s (54 k-points) and 14 s (180 k-points) on 4 vCPUs (Intel Xeon).", "r²SCAN single point with band energies, 2 runs (7 atoms, 54 k-points): 3 s (bands at 9 k-points) and 14 s (bands at 78 k-points) on 4 vCPUs.", "r²SCAN+SOC single point with band energies (7 atoms, 54 k-points, with a search for the band edges over many further k-points): 6 s on 16 vCPUs (AMD EPYC).", "Together these used 4.1 vCPU-minutes."]}}